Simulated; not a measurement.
{"step": "AlH(CH3)2F* + TaF4* → Ta(CH3)F4* + AlH(CH3)F*", "face": "Al₃Ta(110)", "about": "Part of a network of reactions for the thermal atomic layer deposition of Al3Ta on itself. The slab was cut from the crystal at rev-vdW-DF2's lattice (a = 3.846, c = 8.550 Å), and is 8.1 Å thick, with its lowest 57% of atoms held and Al outermost. In rev-vdW-DF2 it had the lowest surface energy of 23 endings of 9 low-index faces that aren't polar, each in its smallest cell, at chemical potentials midway between those of the film's equilibria with its two neighbouring solids. In rev-vdW-DF2's tests of this slab with Cl, CO and an adatom, a finer k-mesh than the energies' moved an energy of adsorption by up to 0.01 eV (0.7%), a wider cell (where the site was the same) by 0.01 eV (0.6%), and more held layers by 0.04 eV (2.3%), where the percentages are of those energies' mean size.", "method": "Plane-wave PAW DFT in our DFT code. rev-vdW-DF2 made the structures and vibrations, from starts that learned potentials proposed, and r²SCAN+rVV10, optB88-vdW and RPBE are single points on those structures. optB88-vdW is close kin to rev-vdW-DF2, so their agreement shows little, and RPBE has no dispersion, so it binds large fragments too weakly. A star marks what is adsorbed. Each fragment is alone in its cell on a clean face, where a film that grows is crowded and rough. Energies are electronic, with no zero-point energy unless they say so. The slab is Al66Ta18, with its lowest 48 atoms held, in a cell of 1.40 nm² by 25 Å, with a dipole correction. Its k-mesh is 2×2 shifted for structures and 3×3 for energies, which are extrapolated from a Gaussian smearing of 0.2 eV. Each energy had a search for lower electronic states. rev-vdW-DF2's also tested for a magnet, and the other methods have spin only where it found one. Wavenumbers are with the slab held still, so by the reduced mass the stretch of a bond to one of its atoms is too low, by up to about half where that atom is much the lighter. Reactants and products are each at their lowest found, and apart, from runs that aren't among those timed here. Atoms count as bonded within 1.22 times the sum of their covalent radii plus 0.1 Å, and hollows of different stacking aren't told apart.", "search": "The learned potential PET-MAD began 18 scans and 40 guesses with the bonds half made, and refined the lowest, which it also tried at 24 other places. Another learned potential climbed from 32 copies of the lowest tops. DFT tried 1 of the lowest paths, and a lower one may exist. Moves between sites and conformers are taken to be faster than the step. One calculator jumped between all these structures, which is the likely cause of any warning on its trajectory's energy.", "known_errors": ["Against 15 barriers of small molecules on Ru, Rh, Ir and NiAl, derived from measurements (three are those of functionals that match molecular beams, one of them RPBE), the mean absolute error was 0.41 eV (46% of the mean size) in rev-vdW-DF2, 0.50 (55%) in r²SCAN+rVV10, 0.35 (39%) in optB88-vdW and 0.16 (18%) in RPBE. On average rev-vdW-DF2 put the 7 from the gas 0.56 eV (77%) too low, the 5 splittings on the surface 0.29 eV (31%) too low and the 3 recombinations 0.28 eV (22%) too high. In rev-vdW-DF2, 29 differences between them of over 0.2 eV (0.87 on average) were 58% off, and 86% had the right sign. So rev-vdW-DF2 missed our pass mark (0.2 eV and 25%, with differences under 50% off and 85% right in sign). RPBE met it. Trends between faces are barely tested. No measured case had a halogen, a precursor or a large ligand, or was on Mo or a silicide.", "In all 26 whole reactions that were checked against tabulated enthalpies (of metal halides, carbonyls and RuO₄), all four methods put the way from the gaseous precursor to the film too far uphill, by a mean 1.6 to 1.9 eV a molecule (47% to 57% of the mean size). Their spread doesn't show this error, and how it's shared among the steps is unknown.", "A random 162 steps were searched again on PET-MAD alone, about three times as hard and from another seed. In rev-vdW-DF2 its top was over 0.1 eV lower (about 14% of a typical barrier) in 24, and that much higher in 11. Only 10 of the lower ones were converged saddles that lead to the products, and those were at most 0.5 eV lower.", "As a test of the program alone, VASP made r²SCAN+rVV10 single points on the same structures for 1099 steps of smaller fragments without spin. Its barriers differed from our DFT code's by a mean 0.004 eV (0.6% of their mean size), and by at most 0.03."], "outcome": "The top is a saddle that was converged on DFT's forces, with a negative curvature along its mode. DFT relaxations from its two sides gave the structures before and after it. Those could stop at 0.05 eV/Å, so either may be a shelf and no true minimum.", "top_above_the_reactants_eV": {"rev-vdW-DF2": 1.35, "r²SCAN+rVV10": 1.25, "optB88-vdW": 1.49, "RPBE": 1.96, "range": "0.71 eV, 47% of their mean size (0.24 eV without RPBE)"}, "reaction_energy_eV": {"rev-vdW-DF2": -0.01, "r²SCAN+rVV10": -0.25, "optB88-vdW": 0.07, "RPBE": 0.31, "range": "0.56 eV, 350% of their mean size (0.32 eV without RPBE)", "signs": "differ"}, "rates": {"about": "By transition-state theory, at kT/h over the highest in free energy of the top and the two sides, with no tunnelling, diffusion or count of equivalent paths. Where two fragments meet, a constant is per site, and is to be multiplied by both coverages. The adsorbate's atoms vibrate harmonically on a rigid slab, with imaginary modes and those under 50 cm⁻¹ raised to that, which understates the entropy of what is loosely bound.", "°C": [200, 300, 400], "forward": {"rev-vdW-DF2_zero_point_change_to_the_top_eV": 0.01, "rev-vdW-DF2_prefactor_over_the_top_at_300_°C_per_s": "2.8e+10", "log10_rate_constant_per_s": {"rev-vdW-DF2": [-3.9, -1.5, 0.3], "r²SCAN+rVV10": [-2.9, -0.6, 1.0], "optB88-vdW": [-5.4, -2.7, -0.8], "RPBE": [-10.5, -6.9, -4.3], "range": [7.6, 6.3, 5.3], "range_without_RPBE": [2.5, 2.1, 1.8]}}, "backward": {"rev-vdW-DF2_zero_point_change_to_the_top_eV": -0.02, "rev-vdW-DF2_prefactor_over_the_top_at_300_°C_per_s": "7.0e+11", "log10_rate_constant_per_s": {"rev-vdW-DF2": [-2.4, 0.1, 1.8], "r²SCAN+rVV10": [-3.9, -1.2, 0.8], "optB88-vdW": [-3.1, -0.5, 1.4], "RPBE": [-5.6, -2.5, -0.4], "range": [3.2, 2.6, 2.2], "range_without_RPBE": [1.5, 1.3, 1.0]}}}, "in_rev-vdW-DF2": {"apart": {"AlH(CH3)2F*": "F to 1 Al; H to 1 Al", "TaF4*": "Ta to 4 Al and 1 Ta; F to 1 Al (×4)", "AlH(CH3)F*": "Al to 2 Al and 1 Ta; F to 1 Al; H to 1 Al", "Ta(CH3)F4*": "Ta to 4 Al and 1 Ta; F to 1 Al (×4)"}, "along_the_path": {"before": {"eV_against_the_top_on_the_structures_mesh": -0.72, "parting_Al1–C6_Å": 1.96, "forming_C6–Ta12_Å": 4.82, "bonded": "Al to 1 Al; F to 1 Al (×5); H to 1 Ta; Ta to 4 Al and 1 Ta"}, "top": {"eV_against_the_top_on_the_structures_mesh": 0.0, "parting_Al1–C6_Å": 2.19, "forming_C6–Ta12_Å": 2.45, "bonded": "Al to 2 Al and 1 Ta; F to 1 Al (×5); H to 1 Ta; Ta to 4 Al and 1 Ta"}, "after": {"eV_against_the_top_on_the_structures_mesh": -0.37, "parting_Al1–C6_Å": 3.4, "forming_C6–Ta12_Å": 2.18, "bonded": "Al to 2 Al and 1 Ta; F to 1 Al (×5); H to 1 Ta; Ta to 4 Al and 1 Ta"}}, "at_the_top": {"bonds_to_the_slab_Å": {"Al1–Al(s)": [2.91, 2.95], "Al1–Ta(s)": [3.06], "F10–Al(s)": [1.87], "H11–Ta(s)": [1.84], "Ta12–Ta(s)": [2.69], "Ta12–Al(s)": [2.95, 3.0, 3.04, 3.07], "F13–Al(s)": [1.83], "F14–Al(s)": [1.94], "F15–Al(s)": [1.95], "F16–Al(s)": [1.84]}, "own_bonds_Å": {"Al1–C2": 1.96, "Al1–C6": 2.19, "Al1–F10": 1.87, "Al1–H11": 1.86, "C6–Ta12": 2.45, "H9–Ta12": 2.22, "Ta12–F13": 2.16, "Ta12–F14": 2.07, "Ta12–F15": 2.06, "Ta12–F16": 2.15}, "bader_charge_e": -2.75, "bader_charges_e": {"Al1": 2.08, "C2": -0.7, "C6": -0.71, "F10": -0.96, "Ta12": 1.5, "F13": -0.86, "F14": -0.82, "F15": -0.82, "F16": -0.85}, "work_function_eV": {"clean": 4.01, "with_it": 4.0}, "d_band_centre_of_the_bonded_atoms_when_clean_eV": 0.47, "largest_move_of_a_slab_atom_Å": 0.18, "wavenumbers_cm-1": "298i 69 75 93 94 105 119 136 148 156 175 200 212 219 242 264 283 320 327 339 353 369 392 399 405 410 420 438 455 578 622 643 671 774 836 939 1179 1250 1341 1396 1403 1619 2775 2925 2994 3003 3097 3190", "structure_Å": "Al1 0.00 0.00 1.81; C2 -1.17 0.52 3.30; H3 -0.95 -0.09 4.19; H4 -2.24 0.38 3.06; H5 -1.03 1.58 3.58; C6 2.08 0.15 2.46; H7 2.09 1.13 2.92; H8 2.07 -0.74 3.08; H9 2.14 0.05 1.35; F10 0.21 -1.86 1.85; H11 -1.41 -0.24 0.62; Ta12 4.35 0.03 1.54; F13 3.67 2.07 1.76; F14 5.87 -1.34 1.86; F15 5.95 1.28 1.86; F16 3.51 -1.93 1.80; Ta(s) -0.87 -0.05 -1.13; Al(s) 0.48 -2.33 0.06; Al(s) 0.47 2.26 0.03; Ta(s) 4.50 0.00 -1.15; Al(s) 6.00 -2.12 0.09; Al(s) 3.16 2.27 0.01; Al(s) 3.19 -2.28 0.02; Al(s) 6.04 2.10 0.09"}}, "run_times": ["a search for a fragment's poses with the learned potential PET-MAD (95 atoms): 536 s on 16 vCPUs (AMD EPYC).", "a search for a step's saddles with the learned potential PET-MAD (100 atoms): 1,942 s on 16 vCPUs (AMD EPYC).", "rev-vdW-DF2 search for a saddle and its ends in our DFT code, with the learned potential PET-MAD choosing the steps (100 atoms): 581 s on 16 vCPUs (AMD EPYC).", "rev-vdW-DF2 relaxation of a slab in our DFT code (84 atoms): 35 s on 16 vCPUs (AMD EPYC).", "rev-vdW-DF2 single point on a slab in our DFT code, with a search for lower electronic states, 3 runs (84 to 100 atoms): 18 to 330 s each on 16 vCPUs (AMD EPYC, Intel Xeon).", "r²SCAN+rVV10 single point on a slab in our DFT code, with a search for lower electronic states, 2 runs (84 to 100 atoms): 126 to 391 s each on 16 vCPUs (AMD EPYC, Intel Xeon).", "optB88-vdW single point on a slab in our DFT code, with a search for lower electronic states, 2 runs (84 to 100 atoms): 29 to 57 s each on 16 vCPUs (AMD EPYC).", "RPBE single point on a slab in our DFT code, with a search for lower electronic states, 2 runs (84 to 100 atoms): 28 to 55 s each on 16 vCPUs (AMD EPYC).", "searches for saddles and their ends with a learned potential, and not DFT (100 atoms): 29 s on one shared H100.", "rev-vdW-DF2 force constants of an adsorbate by finite differences in our DFT code, 3 runs (100 atoms): 437 to 577 s each on 16 vCPUs (AMD EPYC, Intel Xeon)."]}